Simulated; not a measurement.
{"title": "Infrared bands before and after a step. First ligand exchange, on amorphous InGaZnO₄ with 6.9 OH per nm²: Si(OEt)₄ binds at O–H and loses OEt as EtOH", "sort": "first ligand exchange", "process": "Steps of this sort occur in a precursor's half-cycle of atomic layer deposition. These molecules and this surface are one of many combinations that were calculated for comparison, and need not be a working process.", "equation": "O–H* + Si(OEt)₄ → O–Si(OEt)₃* + EtOH", "notation": "A star marks what is bound to the surface. OEt is ethoxo.", "surface": "amorphous InGaZnO₄ with 6.9 OH per nm²", "molecules": ["Si(OEt)₄, tetraethoxysilane (TEOS)", "EtOH, ethanol"], "series": [{"series": "on several surfaces: Si(OEt)₄ binds at X–H and loses OEt as EtOH", "what_changes": "the surface", "here": "amorphous InGaZnO₄ with 6.9 OH per nm²"}, {"series": "on amorphous InGaZnO₄ with 6.9 OH per nm²: SiL₄ binds at O–H and loses L as HL", "what_changes": "the ligand L", "here": "OEt"}, {"series": "on amorphous InGaZnO₄ with 6.9 OH per nm²: Si(OEt)₄ loses one OEt after another, the first as it arrives from the gas", "what_changes": "the number of ligands already lost", "here": 0}], "method": {"structures": "The slab was cut from a glass that the learned potential PET-MAD-S 1.6 quenched from the melt, and that r²SCAN+rVV10 relaxed to zero stress. Its lower part is held, and carries three split water molecules. That potential placed the water, and annealed the slab, and r²SCAN+rVV10 then chose among several forms. This is one patch of 1.2 nm² of one glass, whose sites differ from each other and from other patches'. A learned potential (or in a few steps a rule) proposed the step's product, and r²SCAN+rVV10 in our DFT code relaxed it and the surface before the step. Lower forms may exist. The periodic cell is 10.83 by 10.76 Å at 88°, with about 10 Å of vacuum along z. For this record each method relaxed all but the 49 held atoms again, in that same cell, by our quasi-Newton optimiser on VASP's forces, to 0.015 eV/Å unless a doubt says otherwise.", "dft": "Plane-wave PAW DFT in VASP 6.6.1, with a cutoff of 520 eV, the Γ point alone, Gaussian smearing of 0.01 eV, a dipole correction, and no spin unless a note says so. A value is r²SCAN+rVV10's unless it names another method.", "vibrations": "Each method's force constants are from central differences of its forces, at ±0.03 Å, or ±0.015 Å for an H on C, N, O, F or another H. Only the atoms whose positions are listed move: the added and the reacting groups, some other groups whose bond to H the step stretches, shortens or turns, and some of the atoms that hold them. The others are held in place, and atoms that a translation of the slab relates share their constants.", "bands": "A band gathers nearby modes with one assignment, and gives their summed intensity and their mean wavenumber, weighted by the intensities of r²SCAN+rVV10's modes. Another method's modes, and those with every moving H replaced by D, are matched by overlap, and left out where that is poor. Modes under 300 cm⁻¹ aren't given, nor the slab's own, nor most that are dark because like groups move out of phase. A band's coupling is the kinetic energy that the held neighbours would have as free masses, as a share of its own. It's stated from 4%, where the band is less sure, and the band is left out from 8%, or from 30% for a ligand's own motion. Some that are given still lie among the slab's own phonons, and would mix with them.", "assignments": "Our code makes the assignments, by each bond's share of the potential energy and the bends' kinetic energies. Shares are rough for bends, and for bonds in a ring or a bridge, so a name with a share under half is unsure too. “On” lists a group's bonded neighbours, and a dash says nothing of a bond's order. Symmetric and antisymmetric compare a bridge's bonds to like atoms, and otherwise the like bonds of the atom that is named first. A skeletal bend changes the directions of the named atom's bonds to heavy atoms. Its share is scaled down above 1100 cm⁻¹, where such motion is mostly recoil. A group is called hydrogen-bonded if its H points towards a C, N, O or F within 2.2 Å, and weakly so within 2.6 Å. Those limits are 2.3 and 2.9 Å for a heavier chalcogen or halogen, and 1.8 and 2.05 Å for a hydride. A force constant is the Cartesian one between the bond's two atoms, along the bond, and not a valence one.", "intensities": "An intensity is the usual double-harmonic one, per mole of cells, for only the named directions of the field. The normal one is from the slope of the whole cell's dipole, so it includes the slab's screening, and is that for a field in the vacuum. That slope is found from the forces in fields of ±0.1 V/Å in PBEsol, and otherwise from the displacements. The in-plane one sums both directions, from PBEsol's Born charges by perturbation theory, with no dipole correction. These are rough on so few k-points, and what their sum misses zero by is taken off the slab's own heavy atoms.", "anharmonicity": "“With anharmonicity” is an estimate for stretches of H, which takes each bond as a Morse oscillator whose exponent is from DFT's forces at ±0.06 Å, with one exponent for all of a carbon's H. It's rough for hydrogen-bonded groups."}, "known_errors": ["Against 27 measured bands of groups on oxides and nitrides, mostly as powders or films, r²SCAN+rVV10's wavenumbers (with anharmonicity for stretches of H, and otherwise harmonic) are a median 1.5% off, or 27 cm⁻¹, with 11 too high. 25 are within 6%, and the worst is 9% off. Of 24 differences of 20 cm⁻¹ or more between like bands, 19 have the right sign, and their median error is 60%. 2 more measured bands couldn't be matched with a calculated one. 1 hadn't finished, and couldn't turn the verdict. That missed our marks, which were a median of 2.5%, nine in ten within 6%, four signs in five, and differences to 50%.", "Intensities weren't checked on surfaces. In 21 measured bands of 8 small gases, r²SCAN+rVV10's are a median 18% off, and lie between 0.7 and 1.6 times the measured ones, which are themselves unsure by 10 to 20%.", "On 10 structures, letting one more shell of atoms move moved the bands above 1200 cm⁻¹ by a median of under 0.1% (at most 0.9%), and moved or split the lower ones by a median 0.7% (at most 7.4%). The former's intensities of over 10 km/mol changed by a median of under 1% (at most 87%).", "On 10 structures, a cutoff of 800 eV with finer grids (or on a metal a finer k-mesh and semicore shells) moved the bands above 1200 cm⁻¹ by a median 0.4% (at most 0.9%), and moved or split the lower ones by a median 0.2% (at most 2.1%). The former's intensities of over 10 km/mol changed by a median 3% (at most 25%).", "Wavenumbers are unscaled, and are for this one structure at rest, with its periodic images moving in phase. Overtones, Fermi resonances, line widths, temperature, other conformers and sites, and coupling to groups that are held are all left out."], "before_the_step": {"moving_atoms": "Ga₂H₄O₄", "modes_given": "13 of 30", "bands": [{"assignment": "O–H stretch of OH on Ga", "at": "O97", "modes": 1, "harmonic_per_cm": {"r²SCAN+rVV10": 3814, "rev-vdW-DF2": 3670, "PBEsol": 3717}, "with_anharmonicity_per_cm": 3628, "harmonic_with_D_per_cm": 2776, "bond_Å": {"r²SCAN+rVV10": 0.961, "rev-vdW-DF2": 0.973, "PBEsol": 0.971}, "force_constant_eV_per_Å2": 50.2}, {"assignment": "O–H stretch of OH on two Zn", "at": "O94", "modes": 1, "harmonic_per_cm": {"r²SCAN+rVV10": 3807, "rev-vdW-DF2": 3678, "PBEsol": 3712}, "with_anharmonicity_per_cm": 3618, "harmonic_with_D_per_cm": 2772, "bond_Å": {"r²SCAN+rVV10": 0.961, "rev-vdW-DF2": 0.972, "PBEsol": 0.971}, "force_constant_eV_per_Å2": 50.0}, {"assignment": "O–H stretch of OH on Ga and In", "at": "O76", "modes": 1, "harmonic_per_cm": {"r²SCAN+rVV10": 3772, "rev-vdW-DF2": 3644, "PBEsol": 3670}, "with_anharmonicity_per_cm": 3586, "harmonic_with_D_per_cm": 2746, "bond_Å": {"r²SCAN+rVV10": 0.965, "rev-vdW-DF2": 0.975, "PBEsol": 0.975}, "force_constant_eV_per_Å2": 48.9}, {"assignment": "O–H stretch of weakly hydrogen-bonded OH on Ga", "at": "O66", "modes": 1, "harmonic_per_cm": {"r²SCAN+rVV10": 3688, "rev-vdW-DF2": 3661, "PBEsol": 3478}, "with_anharmonicity_per_cm": 3491, "harmonic_with_D_per_cm": 2685, "normal_intensity_km_per_mol": {"r²SCAN+rVV10": 1.0, "rev-vdW-DF2": 5.6, "PBEsol": 0.0}, "bond_Å": {"r²SCAN+rVV10": 0.969, "rev-vdW-DF2": 0.974, "PBEsol": 0.985}, "force_constant_eV_per_Å2": 47.1, "hydrogen_bond": "2.21 Å from H to O"}, {"assignment": "bend of OH on Ga", "at": "O66", "modes": 1, "harmonic_per_cm": {"r²SCAN+rVV10": 987, "rev-vdW-DF2": 872, "PBEsol": 1018}, "harmonic_with_D_per_cm": 732}, {"assignment": "bend of OH on Ga and In", "at": "O76", "modes": 1, "harmonic_per_cm": {"r²SCAN+rVV10": 947, "rev-vdW-DF2": 918, "PBEsol": 922}, "harmonic_with_D_per_cm": 714}, {"assignment": "bend of OH on Ga", "at": "O97", "modes": 1, "harmonic_per_cm": {"r²SCAN+rVV10": 827, "rev-vdW-DF2": 841, "PBEsol": 813}}, {"assignment": "bend of OH on two Zn", "at": "O94", "modes": 1, "harmonic_per_cm": {"r²SCAN+rVV10": 723, "rev-vdW-DF2": 711, "PBEsol": 695}, "harmonic_with_D_per_cm": 550, "normal_intensity_km_per_mol": {"r²SCAN+rVV10": 0.9, "rev-vdW-DF2": 2.0, "PBEsol": 1.4}}, {"assignment": "Ga–O stretch of OH on Ga", "at": "O66", "modes": 1, "harmonic_per_cm": {"r²SCAN+rVV10": 683, "rev-vdW-DF2": 641, "PBEsol": 669}, "harmonic_with_D_per_cm": 668, "bond_Å": {"r²SCAN+rVV10": 1.789, "rev-vdW-DF2": 1.807, "PBEsol": 1.786}, "force_constant_eV_per_Å2": 19.8}, {"assignment": "Ga–O stretch of OH on Ga", "at": "O97", "modes": 1, "harmonic_per_cm": {"r²SCAN+rVV10": 627, "rev-vdW-DF2": 589, "PBEsol": 607}, "bond_Å": {"r²SCAN+rVV10": 1.824, "rev-vdW-DF2": 1.84, "PBEsol": 1.829}, "force_constant_eV_per_Å2": 16.5}, {"assignment": "bend of OH on two Zn", "at": "O94", "coupling_percent": 6, "modes": 1, "harmonic_per_cm": {"r²SCAN+rVV10": 534, "rev-vdW-DF2": 562, "PBEsol": 543}}, {"assignment": "torsion of OH on Ga", "at": "O66", "modes": 1, "harmonic_per_cm": {"r²SCAN+rVV10": 521}, "harmonic_with_D_per_cm": 380}, {"assignment": "bend of OH on Ga and In", "at": "O76", "coupling_percent": 8, "modes": 1, "harmonic_per_cm": {"r²SCAN+rVV10": 392, "rev-vdW-DF2": 392, "PBEsol": 405}, "harmonic_with_D_per_cm": 317}], "strongest_left_out_for_their_coupling": ["Ga–O stretch of OH on Ga and In", "antisymmetric Zn–O stretch of OH on two Zn", "In–O stretch of OH on Ga and In", "symmetric Zn–O stretch of OH on two Zn"], "agreement": "rev-vdW-DF2's wavenumbers lie a mean 2.7% below r²SCAN+rVV10's, and it agrees on the order of 16 of 18 pairs of bands 20 to 200 cm⁻¹ apart. PBEsol's wavenumbers lie a mean 1.6% below r²SCAN+rVV10's, and it agrees on the order of 18 of 18 pairs of bands 20 to 200 cm⁻¹ apart.", "positions_Å": "O66 7.03 6.14 16.31; O76 3.92 13.94 15.05; Ga81 8.45 6.41 15.26; Ga83 7.03 9.19 14.31; O94 9.97 10.03 16.12; H95 9.32 9.95 16.81; O97 6.07 9.06 15.86; H98 5.99 9.90 16.33; H102 6.57 6.99 16.42; H105 4.01 14.70 15.63"}, "after_the_step": {"moving_atoms": "Ga₂SiC₆H₁₈O₇", "modes_given": "69 of 102", "bands": [{"assignment": "O–H stretch of weakly hydrogen-bonded OH on Ga and In", "at": "O76", "modes": 1, "harmonic_per_cm": {"r²SCAN+rVV10": 3732, "rev-vdW-DF2": 3614, "PBEsol": 3619}, "with_anharmonicity_per_cm": 3541, "harmonic_with_D_per_cm": 2716, "bond_Å": {"r²SCAN+rVV10": 0.967, "rev-vdW-DF2": 0.977, "PBEsol": 0.977}, "force_constant_eV_per_Å2": 47.8, "hydrogen_bond": "2.53 Å from H to C"}, {"assignment": "O–H stretch of hydrogen-bonded OH on Ga", "at": "O66", "modes": 1, "harmonic_per_cm": {"r²SCAN+rVV10": 3636, "rev-vdW-DF2": 3482, "PBEsol": 3388}, "with_anharmonicity_per_cm": 3424, "harmonic_with_D_per_cm": 2648, "bond_Å": {"r²SCAN+rVV10": 0.97, "rev-vdW-DF2": 0.982, "PBEsol": 0.988}, "force_constant_eV_per_Å2": 45.9, "hydrogen_bond": "2.00 Å from H to O"}, {"assignment": "O–H stretch of hydrogen-bonded OH on two Zn", "at": "O94", "modes": 1, "harmonic_per_cm": {"r²SCAN+rVV10": 3567, "rev-vdW-DF2": 3411, "PBEsol": 3354}, "with_anharmonicity_per_cm": 3347, "harmonic_with_D_per_cm": 2598, "bond_Å": {"r²SCAN+rVV10": 0.973, "rev-vdW-DF2": 0.986, "PBEsol": 0.991}, "force_constant_eV_per_Å2": 44.0, "hydrogen_bond": "1.87 Å from H to O"}, {"assignment": "antisymmetric C–H stretch of CH₃ on C", "at": "C107 C123 C131", "modes": 6, "harmonic_per_cm": {"r²SCAN+rVV10": 3091, "rev-vdW-DF2": 3005, "PBEsol": 3024}, "range_per_cm": [3080, 3104], "with_anharmonicity_per_cm": 2963, "harmonic_with_D_per_cm": 2290, "normal_intensity_km_per_mol": {"r²SCAN+rVV10": 42, "rev-vdW-DF2": 41, "PBEsol": 27}, "in_plane_intensity_km_per_mol": {"PBEsol": 71}, "bond_Å": {"r²SCAN+rVV10": 1.094, "rev-vdW-DF2": 1.103, "PBEsol": 1.104}, "force_constant_eV_per_Å2": 29.7}, {"assignment": "antisymmetric C–H stretch of CH₂ on C and O", "at": "C108 C124 C132", "modes": 3, "harmonic_per_cm": {"r²SCAN+rVV10": 3048, "rev-vdW-DF2": 2961, "PBEsol": 2976}, "range_per_cm": [3043, 3057], "with_anharmonicity_per_cm": 2916, "harmonic_with_D_per_cm": 2264, "normal_intensity_km_per_mol": {"r²SCAN+rVV10": 12, "rev-vdW-DF2": 11, "PBEsol": 8.5}, "in_plane_intensity_km_per_mol": {"PBEsol": 31}, "bond_Å": {"r²SCAN+rVV10": 1.095, "rev-vdW-DF2": 1.104, "PBEsol": 1.106}, "force_constant_eV_per_Å2": 29.2}, {"assignment": "symmetric C–H stretch of CH₂ on C and O", "at": "C108 C124 C132", "modes": 3, "harmonic_per_cm": {"r²SCAN+rVV10": 3007, "rev-vdW-DF2": 2927, "PBEsol": 2937}, "range_per_cm": [2985, 3019], "with_anharmonicity_per_cm": 2875, "harmonic_with_D_per_cm": 2187, "normal_intensity_km_per_mol": {"r²SCAN+rVV10": 19, "rev-vdW-DF2": 16, "PBEsol": 27}, "in_plane_intensity_km_per_mol": {"PBEsol": 70}, "bond_Å": {"r²SCAN+rVV10": 1.096, "rev-vdW-DF2": 1.105, "PBEsol": 1.106}, "force_constant_eV_per_Å2": 29.0}, {"assignment": "symmetric C–H stretch of CH₃ on C", "at": "C107 C123 C131", "modes": 3, "harmonic_per_cm": {"r²SCAN+rVV10": 3006, "rev-vdW-DF2": 2929, "PBEsol": 2939}, "range_per_cm": [2996, 3014], "with_anharmonicity_per_cm": 2878, "harmonic_with_D_per_cm": 2160, "normal_intensity_km_per_mol": {"r²SCAN+rVV10": 3.1, "rev-vdW-DF2": 3.4, "PBEsol": 0.9}, "in_plane_intensity_km_per_mol": {"PBEsol": 51}, "bond_Å": {"r²SCAN+rVV10": 1.094, "rev-vdW-DF2": 1.103, "PBEsol": 1.104}, "force_constant_eV_per_Å2": 29.6}, {"assignment": "scissor of CH₂ on C and O", "at": "C108 C124 C132", "modes": 3, "harmonic_per_cm": {"r²SCAN+rVV10": 1505, "rev-vdW-DF2": 1459, "PBEsol": 1440}, "range_per_cm": [1501, 1513], "harmonic_with_D_per_cm": 1118, "normal_intensity_km_per_mol": {"r²SCAN+rVV10": 3.0, "rev-vdW-DF2": 3.0, "PBEsol": 4.1}, "in_plane_intensity_km_per_mol": {"PBEsol": 17}}, {"assignment": "antisymmetric deformation of CH₃ on C", "at": "C107 C123 C131", "modes": 6, "harmonic_per_cm": {"r²SCAN+rVV10": 1473, "rev-vdW-DF2": 1432, "PBEsol": 1411}, "range_per_cm": [1464, 1481], "harmonic_with_D_per_cm": 1056, "normal_intensity_km_per_mol": {"r²SCAN+rVV10": 7.1, "rev-vdW-DF2": 6.6, "PBEsol": 7.7}, "in_plane_intensity_km_per_mol": {"PBEsol": 26}}, {"assignment": "wag of CH₂ on C and O", "at": "C108 C124 C132", "share_percent": 58, "mixed_with": "umbrella of CH₃ on C (32%)", "modes": 3, "harmonic_per_cm": {"r²SCAN+rVV10": 1401, "rev-vdW-DF2": 1362, "PBEsol": 1345}, "range_per_cm": [1381, 1408], "harmonic_with_D_per_cm": 1172, "normal_intensity_km_per_mol": {"r²SCAN+rVV10": 4.0, "rev-vdW-DF2": 3.0, "PBEsol": 3.1}, "in_plane_intensity_km_per_mol": {"PBEsol": 44}}, {"assignment": "umbrella of CH₃ on C", "at": "C107 C123 C131", "share_percent": 65, "mixed_with": "wag of CH₂ on C and O (29%)", "modes": 3, "harmonic_per_cm": {"r²SCAN+rVV10": 1394, "rev-vdW-DF2": 1358, "PBEsol": 1337}, "range_per_cm": [1377, 1400], "harmonic_with_D_per_cm": 1144, "normal_intensity_km_per_mol": {"r²SCAN+rVV10": 1.4, "rev-vdW-DF2": 2.1, "PBEsol": 2.5}, "in_plane_intensity_km_per_mol": {"PBEsol": 41}}, {"assignment": "twist of CH₂ on C and O", "at": "C108 C124 C132", "modes": 3, "harmonic_per_cm": {"r²SCAN+rVV10": 1315, "rev-vdW-DF2": 1269, "PBEsol": 1261}, "range_per_cm": [1312, 1322], "normal_intensity_km_per_mol": {"r²SCAN+rVV10": 0.5, "rev-vdW-DF2": 0.3, "PBEsol": 0.8}, "in_plane_intensity_km_per_mol": {"PBEsol": 22}}, {"assignment": "rock of CH₃ on C", "at": "C107 C123 C131", "share_percent": 43, "mixed_with": "rock of CH₂ on C and O (41%)", "modes": 3, "harmonic_per_cm": {"r²SCAN+rVV10": 1183, "rev-vdW-DF2": 1146, "PBEsol": 1138}, "range_per_cm": [1177, 1188], "normal_intensity_km_per_mol": {"r²SCAN+rVV10": 6.1, "rev-vdW-DF2": 6.0, "PBEsol": 12}, "in_plane_intensity_km_per_mol": {"PBEsol": 210}}, {"assignment": "rock of CH₃ on C", "at": "C107 C123 C131", "share_percent": 48, "mixed_with": "O–C stretch of CH₂ on C and O (15%)", "modes": 3, "harmonic_per_cm": {"r²SCAN+rVV10": 1119, "rev-vdW-DF2": 1086, "PBEsol": 1093}, "range_per_cm": [1115, 1125], "harmonic_with_D_per_cm": 970, "normal_intensity_km_per_mol": {"r²SCAN+rVV10": 6.2, "rev-vdW-DF2": 6.3, "PBEsol": 12}, "in_plane_intensity_km_per_mol": {"PBEsol": 300}}, {"assignment": "C–C stretch of CH₃ on C", "at": "C107 C131", "share_percent": 40, "mixed_with": "O–C stretch of CH₂ on C and O (33%)", "modes": 1, "harmonic_per_cm": {"r²SCAN+rVV10": 1083, "rev-vdW-DF2": 1055, "PBEsol": 1074}, "normal_intensity_km_per_mol": {"r²SCAN+rVV10": 2.2, "rev-vdW-DF2": 1.4, "PBEsol": 4.7}, "in_plane_intensity_km_per_mol": {"PBEsol": 310}, "bond_Å": {"r²SCAN+rVV10": 1.515, "rev-vdW-DF2": 1.52, "PBEsol": 1.512}, "force_constant_eV_per_Å2": 19.1}, {"assignment": "O–C stretch of CH₂ on C and O", "at": "C108 C124 C132", "share_percent": 53, "mixed_with": "C–C stretch of CH₃ on C (28%)", "modes": 2, "harmonic_per_cm": {"r²SCAN+rVV10": 1066, "rev-vdW-DF2": 1036, "PBEsol": 1060}, "range_per_cm": [1061, 1071], "normal_intensity_km_per_mol": {"r²SCAN+rVV10": 83, "rev-vdW-DF2": 71, "PBEsol": 53}, "in_plane_intensity_km_per_mol": {"PBEsol": 300}, "bond_Å": {"r²SCAN+rVV10": 1.441, "rev-vdW-DF2": 1.449, "PBEsol": 1.438}, "force_constant_eV_per_Å2": 17.6}, {"assignment": "Si–O stretch of O on Ga and Si", "at": "O97", "share_percent": 78, "modes": 1, "harmonic_per_cm": {"r²SCAN+rVV10": 1037, "rev-vdW-DF2": 996, "PBEsol": 1008}, "harmonic_with_D_per_cm": 1021, "bond_Å": {"r²SCAN+rVV10": 1.601, "rev-vdW-DF2": 1.616, "PBEsol": 1.61}, "force_constant_eV_per_Å2": 30.0}, {"assignment": "bend of OH on Ga", "at": "O66", "modes": 1, "harmonic_per_cm": {"r²SCAN+rVV10": 985, "rev-vdW-DF2": 985, "PBEsol": 1036}, "harmonic_with_D_per_cm": 714, "normal_intensity_km_per_mol": {"r²SCAN+rVV10": 0.3, "rev-vdW-DF2": 32, "PBEsol": 16}, "in_plane_intensity_km_per_mol": {"PBEsol": 1.5}}, {"assignment": "bend of OH on Ga and In", "at": "O76", "share_percent": 43, "mixed_with": "C–C stretch of CH₃ on C (19%)", "modes": 2, "harmonic_per_cm": {"r²SCAN+rVV10": 953, "rev-vdW-DF2": 927, "PBEsol": 930}, "range_per_cm": [948, 954]}, {"assignment": "C–C stretch of CH₃ on C", "at": "C107 C123", "share_percent": 36, "mixed_with": "rock of CH₃ on C (17%)", "modes": 2, "harmonic_per_cm": {"r²SCAN+rVV10": 949, "rev-vdW-DF2": 921, "PBEsol": 915}, "range_per_cm": [928, 957], "normal_intensity_km_per_mol": {"r²SCAN+rVV10": 1.5, "rev-vdW-DF2": 2.0, "PBEsol": 0.1}, "in_plane_intensity_km_per_mol": {"PBEsol": 130}, "bond_Å": {"r²SCAN+rVV10": 1.512, "rev-vdW-DF2": 1.518, "PBEsol": 1.511}, "force_constant_eV_per_Å2": 19.5}, {"assignment": "bend of OH on two Zn", "at": "O94", "modes": 1, "harmonic_per_cm": {"r²SCAN+rVV10": 919, "rev-vdW-DF2": 915}, "harmonic_with_D_per_cm": 671, "normal_intensity_km_per_mol": {"r²SCAN+rVV10": 1.6, "rev-vdW-DF2": 0.4}}, {"assignment": "bend of OH on two Zn", "at": "O94", "share_percent": 52, "modes": 1, "harmonic_per_cm": {"r²SCAN+rVV10": 834, "rev-vdW-DF2": 835, "PBEsol": 867}, "harmonic_with_D_per_cm": 604}, {"assignment": "rock of CH₃ on C", "at": "C107 C123 C131", "share_percent": 30, "mixed_with": "rock of CH₂ on C and O (27%)", "modes": 4, "harmonic_per_cm": {"r²SCAN+rVV10": 801, "rev-vdW-DF2": 774, "PBEsol": 769}, "range_per_cm": [796, 827], "harmonic_with_D_per_cm": 604, "normal_intensity_km_per_mol": {"r²SCAN+rVV10": 3.5, "rev-vdW-DF2": 7.0, "PBEsol": 7.6}, "in_plane_intensity_km_per_mol": {"PBEsol": 160}}, {"assignment": "antisymmetric Si–O stretch of O on C and Si", "at": "O125 O133", "share_percent": 41, "mixed_with": "O–C stretch of CH₂ on C and O (20%); skeletal bend at Si on four O (17%)", "modes": 1, "harmonic_per_cm": {"r²SCAN+rVV10": 784, "rev-vdW-DF2": 756, "PBEsol": 753}, "normal_intensity_km_per_mol": {"r²SCAN+rVV10": 2.0, "rev-vdW-DF2": 1.3, "PBEsol": 0.0}, "bond_Å": {"r²SCAN+rVV10": 1.643, "rev-vdW-DF2": 1.658, "PBEsol": 1.657}, "force_constant_eV_per_Å2": 23.0}, {"assignment": "symmetric Si–O stretch of O on C and Si", "at": "O109 O125 O133", "share_percent": 44, "mixed_with": "O–C stretch of CH₂ on C and O (20%); Ga–O stretch of O on Ga and Si (17%)", "modes": 1, "harmonic_per_cm": {"r²SCAN+rVV10": 712, "rev-vdW-DF2": 682, "PBEsol": 685}, "harmonic_with_D_per_cm": 681, "normal_intensity_km_per_mol": {"r²SCAN+rVV10": 1.1, "rev-vdW-DF2": 0.6, "PBEsol": 2.3}, "bond_Å": {"r²SCAN+rVV10": 1.635, "rev-vdW-DF2": 1.65, "PBEsol": 1.647}, "force_constant_eV_per_Å2": 24.0}, {"assignment": "Ga–O stretch of OH on Ga", "at": "O66", "modes": 1, "harmonic_per_cm": {"r²SCAN+rVV10": 687, "rev-vdW-DF2": 656, "PBEsol": 678}, "harmonic_with_D_per_cm": 676, "bond_Å": {"r²SCAN+rVV10": 1.786, "rev-vdW-DF2": 1.797, "PBEsol": 1.78}, "force_constant_eV_per_Å2": 19.9}, {"assignment": "torsion of OH on Ga", "at": "O66", "share_percent": 33, "mixed_with": "skeletal bend at Si on four O (21%); Ga–O stretch of O on Ga and Si (18%)", "modes": 2, "harmonic_per_cm": {"r²SCAN+rVV10": 574, "rev-vdW-DF2": 561}, "range_per_cm": [552, 575], "by_field_per_cm": {"normal": 568, "in_plane": 575}}, {"assignment": "skeletal bend at Si on four O", "at": "Si106", "share_percent": 49, "mixed_with": "skeletal bend at O on C and Si (25%); rock of CH₃ on C (17%)", "modes": 1, "harmonic_per_cm": {"r²SCAN+rVV10": 493, "rev-vdW-DF2": 479, "PBEsol": 474}, "harmonic_with_D_per_cm": 456, "normal_intensity_km_per_mol": {"r²SCAN+rVV10": 0.1, "rev-vdW-DF2": 0.1, "PBEsol": 0.2}}, {"assignment": "bend of OH on Ga and In", "at": "O76", "share_percent": 75, "coupling_percent": 5, "modes": 1, "harmonic_per_cm": {"r²SCAN+rVV10": 442, "rev-vdW-DF2": 418, "PBEsol": 432}, "harmonic_with_D_per_cm": 344}, {"assignment": "skeletal bend at Si on four O", "at": "Si106", "share_percent": 33, "mixed_with": "skeletal bend at O on C and Si (19%)", "coupling_percent": 5, "modes": 5, "harmonic_per_cm": {"r²SCAN+rVV10": 392, "rev-vdW-DF2": 375, "PBEsol": 382}, "range_per_cm": [364, 440], "by_field_per_cm": {"normal": 401, "in_plane": 391}, "harmonic_with_D_per_cm": 365}], "strongest_left_out_for_their_coupling": ["torsion of CH₃ on C", "Ga–O stretch of OH on Ga and In", "In–O stretch of OH on Ga and In", "antisymmetric Zn–O stretch of OH on two Zn", "symmetric Zn–O stretch of OH on two Zn"], "agreement": "rev-vdW-DF2's wavenumbers lie a mean 3.0% below r²SCAN+rVV10's, and it agrees on the order of 79 of 79 pairs of bands 20 to 200 cm⁻¹ apart. PBEsol's wavenumbers lie a mean 2.7% below r²SCAN+rVV10's, and it agrees on the order of 63 of 64 pairs of bands 20 to 200 cm⁻¹ apart.", "positions_Å": "O66 7.26 5.70 16.50; O76 3.61 3.20 15.05; Ga81 8.51 6.35 15.40; Ga83 7.01 9.21 14.32; O94 9.95 10.09 16.16; H95 9.16 9.93 16.71; O97 5.83 9.39 15.69; H102 6.74 6.39 16.95; H105 3.65 4.00 15.59; Si106 6.05 9.20 17.26; C107 6.32 12.39 17.29; C108 5.02 11.66 17.58; O109 5.23 10.33 18.09; H110 6.86 11.91 16.46; H111 6.96 12.40 18.17; H112 6.12 13.42 16.99; H113 4.40 11.60 16.68; H114 4.45 12.19 18.35; C123 9.00 7.74 18.96; C124 8.16 9.00 18.91; O125 7.66 9.20 17.57; H126 8.40 6.86 18.72; H127 9.82 7.79 18.23; H128 9.43 7.61 19.96; H129 7.33 8.94 19.62; H130 8.76 9.88 19.17; C131 3.97 6.26 16.68; C132 4.15 7.36 17.70; O133 5.53 7.74 17.80; H134 4.57 5.39 16.96; H135 2.91 5.98 16.62; H136 4.30 6.59 15.69; H137 3.54 8.23 17.45; H138 3.84 7.02 18.69"}, "difference_spectrum": {"about": "r²SCAN+rVV10's harmonic spectrum of the moving groups alone, after the step less before, for a field along the normal, with Gaussian lines 20 cm⁻¹ wide at half height. These are its largest peaks above 1150 cm⁻¹ that come from the bands given, each as the km/mol of one line of the same height. A band that only shifts makes a loss beside a gain, though one of the two can be too low or too weak to be listed. Gases aren't included. Nor are any groups that were held, whose intensities can change by as much or more, as an adsorbate screens or turns them.", "peaks": [{"per_cm": 3809, "mostly": "O–H stretch of OH on two Zn"}, {"per_cm": 3772, "mostly": "O–H stretch of OH on Ga and In"}, {"per_cm": 3732, "mostly": "O–H stretch of weakly hydrogen-bonded OH on Ga and In"}, {"per_cm": 3636, "mostly": "O–H stretch of hydrogen-bonded OH on Ga"}, {"per_cm": 3567, "mostly": "O–H stretch of hydrogen-bonded OH on two Zn"}, {"per_cm": 3095, "mostly": "antisymmetric C–H stretch of CH₃ on C"}, {"per_cm": 3044, "gain": 10, "mostly": "antisymmetric C–H stretch of CH₂ on C and O"}, {"per_cm": 3009, "gain": 21, "mostly": "symmetric C–H stretch of CH₂ on C and O"}, {"per_cm": 1507, "gain": 2.8, "mostly": "scissor of CH₂ on C and O"}, {"per_cm": 1471, "gain": 5.1, "mostly": "antisymmetric deformation of CH₃ on C"}, {"per_cm": 1402, "mostly": "wag of CH₂ on C and O"}, {"per_cm": 1185, "gain": 5.1, "mostly": "rock of CH₃ on C"}], "held_groups": "By PBEsol's forces in fields of ±0.1 V/Å, and with each bond as a local mode, the held bonds' stretches' summed normal intensity goes from 59 to 50 km/mol for 4 O–H."}, "run_times": ["r²SCAN+rVV10 relaxation in VASP, after a rough warm-up in PBEsol, 2 runs (105 to 129 atoms): 2,293 to 5,800 s each on 32 vCPUs (AMD EPYC).", "r²SCAN+rVV10 force constants and dipole derivatives by finite differences in VASP, after a rough warm-up in PBEsol, 17 runs (105 to 129 atoms): 2,732 to 12,134 s each on 32 vCPUs (AMD EPYC, Intel Xeon).", "rev-vdW-DF2 relaxation in VASP, after a rough warm-up in PBEsol, 2 runs (105 to 129 atoms): 3,888 to 6,753 s each on 16 vCPUs (AMD EPYC).", "rev-vdW-DF2 force constants and dipole derivatives by finite differences in VASP, after a rough warm-up in PBEsol, 13 runs (105 to 129 atoms): 2,237 to 14,034 s each on 16 vCPUs (AMD EPYC, Intel Xeon).", "PBEsol relaxation in VASP, after a rough warm-up in PBEsol, 2 runs (105 to 129 atoms): 1,062 to 3,620 s each on 16 vCPUs (AMD EPYC).", "PBEsol force constants and dipole derivatives by finite differences in VASP, after a rough warm-up in PBEsol, 13 runs (105 to 129 atoms): 888 to 8,170 s each on 16 vCPUs (AMD EPYC, Intel Xeon).", "PBEsol Born charges by perturbation theory in VASP, after a rough warm-up in PBEsol, 2 runs (105 to 129 atoms): 7,392 to 12,893 s each on 16 vCPUs (Intel Xeon).", "PBEsol forces in two fields along the normal in VASP, after a rough warm-up in PBEsol, 2 runs (105 to 129 atoms): 698 to 1,047 s each on 16 vCPUs (AMD EPYC)."]}